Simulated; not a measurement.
{"formula": "TiCoSb", "space_group": "F-43m", "property": "sound speeds, the Debye temperature, and rough estimates of the thermal conductivity", "method": {"name": "Christoffel's equation for sound, starting from the crystal as relaxed in rev-vdW-DF2", "program": "VASP 6.6.1", "run_in": "rev-vdW-DF2", "by_quantity": ["Debye temperature, longitudinal speed of sound, transverse speed of sound: rev-vdW-DF2, from the elastic constants"], "in_general": "The elastic constants, from strained cells in the ground state's own method, give the speeds and the Debye temperature. Cahill's model gives the conductivity of a glass, and Slack's formula a rough one for the crystal, with no scattering calculated and the anharmonicity guessed from Poisson's ratio. In our test on 51 measured crystals, with r²SCAN's elastic constants, Slack's was typically off by a factor of 2.6, either way. The ground state's own program gives the stresses. Our own scripts fit the elastic constants to them, and apply the published formulas."}, "values": {"longitudinal_sound_speed_of_a_polycrystal_in_km/s": 5.75, "shear_sound_speed_of_a_polycrystal_in_km/s": 3.19, "Debye_mean_of_the_sound_speeds_in_km/s": 3.54, "highest_sound_speed_in_any_direction_in_km/s": 5.96, "lowest_sound_speed_in_any_direction_in_km/s": 3.01, "acoustic_impedance_of_a_polycrystal_in_MRayl": 43.4, "Debye_temperature_from_the_elastic_constants_in_K": 412, "least_lattice_thermal_conductivity_at_300_K_by_Cahill's_model_in_W/(m_K)": 0.91, "lattice_thermal_conductivity_at_300_K_by_Slack's_formula_in_W/(m_K)": 25.4}, "structure": {"cell": {"a": 5.859}, "sites": [["Ti", "4a", 0, 0, 0], ["Co", "4c", 0.25, 0.25, 0.25], ["Sb", "4b", 0.5, 0.5, 0.5]], "relaxed_in": "rev-vdW-DF2", "starting_structure": "a calculated one from the Materials Project"}, "notes_on_the_results": {"notes": ["Sound, from the elastic constants by VASP's rev-vdW-DF2: in a polycrystal 5.75 km/s lengthwise and 3.19 in shear, from a bulk modulus of 148 GPa, a shear modulus of 76.7 GPa and a density of 7.55 g/cm³. Its acoustic impedance is 43.4 MRayl.", "The three waves' speeds in km/s are 5.96, 3.01 and 3.01 along a. Over all directions they range from 3.01 to 5.96.", "Debye temperature: 412 K, from a mean speed of 3.54 km/s, which is over the single crystal's directions and weights the slowest waves most.", "Cahill's model gives 0.91 W/(m K) at 300 K for the conductivity that its lattice would have as a glass, which is roughly the least that it could have.", "Slack's formula gives 25 W/(m K) at 300 K, for 3 atoms in the primitive cell and a Grüneisen parameter of 1.65, which is only guessed from Poisson's ratio, 0.28. No scattering of phonons was calculated."]}, "run_times": {"this_calculation": ["The learned potential PET-OMat, finite-difference Hessian to precondition DFT's relaxation, 2 runs (3 atoms): 8 s each on 4 vCPUs (AMD EPYC).", "VASP, rev-vdW-DF2 relaxation in a fixed cell for the elastic constants, 2 runs (3 atoms, 7×7×7 k-mesh, 3 steps): 91 to 93 s each on 16 vCPUs (AMD EPYC).", "Together these used 50 vCPU-minutes."]}}